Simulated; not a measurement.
{"formula": "RaSeF6", "space_group": "R-3m", "property": "refractive index and optical absorption", "method": {"name": "r²SCAN by independent particles, moved to HSE06's gap, without excitons, local fields, phonons or spin–orbit coupling", "program": "dft", "known_error": "In our tests on 54 crystals with direct gaps over 1.2 eV, it missed the refractive index measured below the gap by 3% on average, while Abbe numbers were about a quarter too high, and absorption near the edge was often only half the measured."}, "notes": ["The onsets rest on HSE06's gap, which is too narrow in such halides, and leave out excitons, which lower a real edge and so take back part of that error. In our tests on five, that gap lay from 1.5 eV under the measured edge of absorption to 0.3 above it.", "Coordinates of k are in the reciprocal axes of the conventional cell.", "The remaining notes are on the crystal's structure and ground state.", "Nearly all the compounds of Ra from which the hull is built are copies of like elements' compounds, so a missing competing phase is likelier than usual.", "The gap of a halide in r²SCAN is typically 25 to 35% too narrow, by our tests.", "With spin–orbit coupling a gap in r²SCAN is usually too narrow, so it needn't be nearer the real one than the gap without."], "caution": "Some of these results are doubtful; see the notes after them.", "values": {"refractive_index_at_long_wavelengths": 1.71, "electronic_permittivity": 2.92, "refractive_index_at_589_nm": 1.74, "refractive_index_at_589_nm_by_polarisation": {"across c": 1.73, "along c": 1.75}, "birefringence_at_long_wavelengths": 0.027, "birefringence_at_589_nm": 0.025, "abbe_number": 34, "onset_of_direct_absorption_at_1_per_μm_eV": 5.63, "onset_above_band_gap_eV": 0.04, "onset_of_direct_absorption_at_10_per_μm_eV": 5.67, "direct_absorption_at_589_nm_per_μm": 0, "efficiency_of_an_ideal_solar_cell_0.5_μm_thick_by_direct_absorption_percent": 0.0}, "structure": {"cell": {"a": 7.639, "c": 7.461}, "sites": [["Ra", "3a", 0, 0, 0], ["Se", "3b", 0, 0, 0.5], ["F", "18h", 0.1162, 0.8838, 0.6597]], "relaxed_in": "r²SCAN", "starting_structure": "a guess, made by putting other elements into another crystal's structure, with its cell estimated from like compounds, by learned potentials and a fit to DFT's volumes"}, "ground_state": {"method": "r²SCAN", "program": "dft", "energy_above_hull_meV_per_atom": 31, "magnetic_order": "none"}, "notes_on_the_results": {"notes": ["Every transition is moved up by 0.99 eV, which makes the least direct gap 5.63 eV, as in HSE06. The band gap in HSE06 is 5.59 eV, and without phonons nothing is absorbed between the two.", "The transition across r²SCAN's least direct gap, at the zone-boundary point k = (0.5, 0, 0.5), is allowed: its Kane energy 2|p|²/m is 1.72 eV, as a mean over polarisations (2.6 across c and 0.00 along c). Another strong transition lies only 0.13 eV higher, and isn't counted.", "The polarisations' onsets lie close together: their spread, from where one reaches 1 per μm to where all do, is 0.07 eV.", "Up to 13 eV, the mean ε₂, smoothed by 0.1 eV, has peaks of 5.4 at 5.9 eV, 1.4 at 8.2 eV and 5.6 at 9.5 eV.", "Spin–orbit coupling, which is left out, narrows the least direct gap by 0.12 eV, and may move the onsets by as much."]}, "run_times": {"this_property": ["HSE06 single point with band energies (8 atoms, 54 k-points, bands at 3 k-points): 12 s on 16 vCPUs (Intel Xeon).", "r²SCAN single point with independent-particle optics, 2 runs (8 atoms, 175 k-points): 13 s (1 k-point for the optics, 22 empty bands) and 2.9 min (32 empty bands, k·p interpolation between the k-points) on 4 vCPUs (Intel Xeon).", "Together these used 16 vCPU-minutes."]}}